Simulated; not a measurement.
{"formula": "LiSm2OsO6", "space_group": "P2_1/c", "property": "dielectric response", "method": {"name": "r²SCAN finite displacements for the vibrations and the Born charges, by forces and Berry phases, and HSE06 perturbation theory for the electronic permittivity, at 0 K, in its magnetic order and averaged over that order's domains", "program": "our DFT code", "known_error": "In our tests of this method on magnetic insulators in which HSE06 gave a value, most of them with a U, the electronic permittivity was typically 5% from the measured one (12 crystals, whose mean errors reached 10%), and the static one typically 7% (15, many measured at room temperature, whose mean errors reached 21%), but no tested crystal had 4f in the core or had a moment on a 4d or 5d metal."}, "notes": ["Perturbation theory here doesn't take r²SCAN with spin, so the electronic permittivity is HSE06's, on the same structure.", "The indices and the reflectance, at normal incidence, hold well below the gap and above the vibrations, and the polarisability is by Clausius and Mossotti's relation. A single permittivity is a mean over directions, and the single index and the reflectance follow from the mean electronic permittivity. The principal indices are listed lowest first, and the birefringence is their spread.", "Tensors have x along a and y in the plane of a and b, and a Born tensor is that of the atom at its site's listed position, with a row for each direction of the field. An element's sites are numbered in the structure's order.", "The listed frequencies are harmonic, at Γ and transverse, with each degenerate set given once. Stability away from Γ wasn't calculated.", "The values leave out spin–orbit coupling.", "The remaining notes are on the crystal's structure and ground state.", "Sm is calculated as trivalent, with its 4f electrons held in the core, so their moment and levels are left out. Its PAW file is pslibrary's, regenerated with an added f projector that was set by agreement with VASP.", "Sm's empty 4f level may really lie below the conduction band, and narrow the gap.", "A non-collinear magnetic order, of which none was calculated, may be lower.", "With spin–orbit coupling a gap in r²SCAN is usually too narrow, so it needn't be nearer the real one than the gap without.", "The ground state's values with spin–orbit coupling are our DFT code's without it, plus the changes that VASP finds in r²SCAN, since our DFT code can't add it with our PAW files that hold 4f electrons in the core.", "The magnetic orders were compared without spin–orbit coupling, which is strong on Os, and can change which is lowest.", "r²SCAN can choose the wrong magnetic order, or give one to a crystal that really has none."], "caution": "Some of these results are doubtful; see the notes after them.", "structure": {"cell": {"a": 5.367, "b": 5.762, "c": 9.295, "beta": 124.53}, "sites": [["Li", "2a", 0, 0, 0], ["Sm", "4e", 0.2301, 0.0739, 0.7487], ["Os", "2d", 0.5, 0, 0.5], ["O", "4e", 0.1505, 0.1835, 0.4499], ["O", "4e", 0.2669, 0.7097, 0.4442], ["O", "4e", 0.3598, 0.0347, 0.2552]], "relaxed_in": "r²SCAN", "starting_structure": "a calculated one from the Materials Project"}, "values": {"static_permittivity": 18.2, "electronic_permittivity": 4.62, "ionic_permittivity": 13.6, "refractive_index": 2.15, "principal_refractive_indices": [2.108, 2.161, 2.18], "birefringence": 0.072, "reflectance_below_the_gap": 0.133, "electronic_polarisability_Å3_per_formula_unit": 15.5, "static_permittivity_tensor": [[20.1, 0, -0.1], [0, 18.0, 0], [-0.1, 0, 16.4]], "electronic_permittivity_tensor": [[4.62, 0, 0.1], [0, 4.75, 0], [0.1, 0, 4.49]], "born_charges_e": [{"site": "Li", "mean": 1.41, "tensor": [[1.35, 0.15, -0.18], [-0.14, 1.47, 0.03], [0.19, 0.07, 1.41]]}, {"site": "Sm", "mean": 4.01, "tensor": [[4.15, 0.24, 0.32], [0.22, 4.13, 0.26], [-0.13, 0.64, 3.77]]}, {"site": "Os", "mean": 5.01, "tensor": [[5.1, 0.07, -0.28], [0.58, 5.01, -0.16], [0.41, 0.2, 4.92]]}, {"site": "O1", "mean": -2.37, "tensor": [[-2.97, 0.34, -0.26], [0.31, -2.05, 0.24], [-0.37, 0.13, -2.07]]}, {"site": "O2", "mean": -2.45, "tensor": [[-2.01, -0.47, -0.49], [-0.44, -3.32, -0.66], [-0.46, -0.61, -2.01]]}, {"site": "O3", "mean": -2.41, "tensor": [[-2.38, 0.33, 0.67], [0.38, -2.0, 0.37], [0.66, 0.33, -2.86]]}], "infrared_active_frequencies_cm-1": [73, 97, 101, 146, 148, 154, 158, 172, 183, 258, 262, 279, 296, 298, 309, 319, 333, 342, 344, 366, 381, 395, 397, 415, 431, 449, 494, 551, 558, 566, 574, 579, 625], "permittivity_that_each_adds": [0.09, 0.02, 0.06, 2.2, 0.2, 1.07, 0.36, 0.84, 0.68, 0.97, 0.07, 0.2, 0.25, 0.03, 1.52, 0.89, 0.49, 0.06, 0.14, 0.11, 0.54, 0.47, 0.49, 0.37, 0.48, 0.0, 0.02, 0.06, 0.26, 0.38, 0.0, 0.25, 0.02], "other_optical_frequencies_cm-1": [102, 108, 133, 135, 146, 166, 239, 248, 275, 278, 303, 313, 374, 391, 413, 438, 439, 490, 569, 583, 588, 636, 698, 709], "highest_polar_longitudinal_frequency_cm-1": 701}, "ground_state": {"method": "r²SCAN", "program": "our DFT code", "energy_above_hull_meV_per_atom": 0, "magnetic_order_without_4f_moments": "antiferromagnetic"}, "notes_on_the_results": {"notes": ["Of the 13.6 that the ions add to the mean permittivity, 2.20 comes from the vibration at 146 cm⁻¹ (kinetic energy 46% Sm, 41% Os and 12% O) and 1.52 from that at 309 cm⁻¹ (48% Li and 42% O). The polar vibrations' mean frequency, weighted by what each adds and taken over inverse squares, is 212 cm⁻¹. That leaves out those under 97 cm⁻¹, which together add only 0.09.", "The lowest optical vibration's kinetic energy is 55% Sm, 33% Os and 11% O, and the highest one's 100% O.", "Where the gap without exact exchange is narrow or closed, as it is here, HSE06's electronic permittivity can be far off.", "The structure's symmetry forbids piezoelectricity.", "For comparison, the crystal was relaxed again and calculated wholly in PBEsol, with a U of 2.5 eV on Os. Its volume there is 1.4% smaller. Its gap on the k-mesh is then 1.21 eV. That gives a mean electronic permittivity of 5.66 and a static one of 18.9, with the lowest vibration at 73 cm⁻¹. That relaxation, and any run in PBEsol with phonons or Berry phases, count in this record's times, but not in its values.", "The remaining notes are on the crystal's structure and ground state.", "The ground state's band edges weren't searched for again with spin–orbit coupling, so its gap with that may be too wide.", "Without a U, the gap in r²SCAN of a compound with moments on an open d shell can be several times too narrow."]}, "run_times": {"this_property": ["Our DFT code, r²SCAN finite-difference Γ-point phonons with their ground state (40 atoms, 48 k-points, spin-polarised): 2.8 h on 16 vCPUs (AMD EPYC).", "Our DFT code, r²SCAN single point with Berry-phase polarisation, 61 runs (40 atoms, 5×5×5 k-mesh, spin-polarised): 70 s to 2.8 min each on 16 vCPUs (AMD EPYC), summing to 2.2 h.", "Our DFT code, HSE06 single point (40 atoms, 16 k-points, spin-polarised): 18 min on 16 vCPUs (AMD EPYC).", "Our DFT code, HSE06 DFPT permittivity and Born charges with their ground state (40 atoms, 16 k-points, spin-polarised): 72 min on 32 vCPUs (AMD EPYC).", "Our DFT code, PBEsol+U single point, 2 runs (40 atoms, spin-polarised): 21 s (24 k-points) and 48 s (90 k-points) on 16 vCPUs (AMD EPYC).", "Our DFT code, PBEsol+U relaxation (40 atoms, 24 k-points, spin-polarised, 7 steps): 67 s on 16 vCPUs (AMD EPYC).", "Our DFT code, PBEsol+U single point with band energies, 2 runs (40 atoms, 90 k-points, spin-polarised): 40 s (bands at 7 k-points) and 68 s (bands at 69 k-points) on 16 vCPUs (AMD EPYC).", "Our DFT code, PBEsol+U DFPT Γ-point phonons, permittivity and Born charges with their ground state (40 atoms, 48 k-points, 4×4×4 k-mesh for the field's response in a reduced basis, spin-polarised): 2.4 h on 32 vCPUs (AMD EPYC).", "Together these used 200 vCPU-hours."]}}